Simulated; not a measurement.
{"formula": "CaMn2P2", "space_group": "P-3m1", "property": "altermagnetism and spin splitting", "method": {"name": "r²SCAN", "program": "dft", "known_error": "Its classing of a given order agreed with a second analysis for all 137 antiferromagnets in our tests, so it is as sure as the calculated order and structure."}, "notes": ["These values belong to the calculated collinear order, which may well not be the real one, and another order would have others.", "The remaining notes are on the crystal's structure and ground state.", "r²SCAN can choose the wrong magnetic order, or give one to a crystal that really has none."], "caution": "The crystal's structure or ground state is in some doubt; see the notes after the results.", "values": {"is_altermagnet": false, "largest_spin_moment_within_a_sphere_μB": 3.84}, "measured": ["Measured: ordered moment 4.2 μB (single crystal, for Mn, 6 K, single-crystal neutron diffraction).", "Measured: ordered moment 4.2 μB (for Mn, give or take 0.5, at a low temperature, by neutron diffraction, on a single crystal)."], "structure": {"cell": {"a": 4.05, "c": 6.836}, "sites": [["Ca", "1a", 0, 0, 0], ["Mn", "2d", "1/3", "2/3", 0.3737], ["P", "2d", "1/3", "2/3", 0.734]], "relaxed_in": "r²SCAN", "starting_structure": "a calculated one from the Materials Project"}, "ground_state": {"method": "r²SCAN", "program": "dft", "energy_above_hull_meV_per_atom": 0, "magnetic_order": "antiferromagnetic"}, "notes_on_the_results": {"notes": ["In the calculated order, spins are opposed in 2/3 of the Mn–Mn pairs at 2.91 Å and in 2/3 at 4.05 Å. The real crystal's pattern can be another.", "It isn't an altermagnet, since a translation takes one spin's atoms to the other's, which makes the two spins' bands the same at every k-point. None of the orders that were searched is one.", "The remaining notes are on the crystal's structure and ground state.", "In its magnetic order, a distortion strains the crystal by up to 0.3% and shifts atoms by up to 0.03 Å, which is averaged out in the structure that is given.", "Without a U, the gap in r²SCAN of a compound with moments on an open d shell can be several times too narrow."]}}